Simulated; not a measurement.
{"formula": "SrCaZnAs2", "space_group": "Cmc2_1", "property": "second-order optical susceptibility", "method": {"name": "r²SCAN perturbation theory to third order, for the electrons at low frequency with the ions held, on the structure from r²SCAN+rVV10", "program": "The DFT code, with our own scripts for the figures over directions", "known_error": "In our tests on CdTe, ZnGeP₂, GaAs and ZnO, whose gaps in r²SCAN are under 1.5 eV, the largest entries were 1.2, 1.2, 1.35 and 3.2 times those measured with infrared light (ZnO's by Zu et al., arXiv:2304.14532), and a smaller entry was far rougher."}, "notes": ["The response has local fields but no excitons, and keeps r²SCAN's own gap, which is about 1.1 eV on its k-mesh, though a mesh can miss the band edges.", "d is half of χ⁽²⁾, in Voigt's notation with x, y and z along a, b and c. Symmetry, and Kleinman's at low frequency, gives the entries that aren't listed, and all change sign in the inverted crystal.", "A powder's d is Kurtz and Perry's root mean square over orientations, which ignores phase matching. The largest d is a size, without its sign."], "caution": "The crystal's structure or ground state is in some doubt; see the notes after the results.", "structure": {"cell": {"a": 4.261, "b": 16.57, "c": 6.993}, "sites": [["Sr", "4a", 0, 0.2024, 0], ["Ca", "4a", 0, 0.025, 0.3083], ["Zn", "4a", 0, 0.408, 0.1511], ["As", "4a", 0, 0.1641, 0.5573], ["As", "4a", 0, 0.44, 0.5195]], "relaxed_in": "r²SCAN+rVV10", "starting_structure": "a guess, made by putting other elements into another crystal's structure, and relaxing or resizing it with learned potentials"}, "values": {"powder_d_pm_per_V": 8.42, "largest_d_with_pump_and_harmonic_polarised_alike_pm_per_V": 15.5, "light_polarised_for_that_d": "along c", "d_pm_per_V": {"d33": 15.5, "d32": 6.05, "d31": 0.07}, "refractive_indices_for_light_polarised": {"along a": 3.055, "along b": 2.982, "along c": 3.024}, "miller_ratio_pm_per_V": 0.016}, "ground_state": {"method": "r²SCAN+rVV10", "program": "dft", "energy_above_hull_meV_per_atom": 0, "magnetic_order": "none"}, "notes_on_the_results": {"notes": ["Miller's ratio is the powder's d over the cube of the mean linear susceptibility. The run bounds its own numerical error at 0.20 pm/V in an entry of d.", "The remaining notes are on the crystal's structure and ground state.", "At its size, the gap in r²SCAN+rVV10 is typically 20 to 40% too narrow, by our tests, and can be under half the real one."]}, "run_times": {"this_property": ["r²SCAN DFPT Raman tensors and χ⁽²⁾ with their ground state (10 atoms, 48 k-points, 384-point k-mesh for the density and further k-points of its own for the field's response): 11 min on 16 vCPUs (AMD EPYC)."]}}